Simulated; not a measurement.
{"formula": "Y2Ti2O7", "space_group": "Fd-3m", "property": "the optical frequencies, with the atoms that move in each", "method": {"name": "lattice dynamics at Γ, starting from the crystal as relaxed in LDA", "program": "our DFT code", "run_in": "LDA", "as_run": ["Our DFT code calculated the vibrations at Γ by perturbation theory in LDA, for the relaxed crystal."], "in_general": "The harmonic frequencies at the zone centre of the primitive cell are calculated in the ground state's own method and magnetic order, for a metal or an insulator. They leave out the longitudinal shift, anharmonicity and the rest of the zone, so they can't show that a crystal is stable. Against 15 or more crystals' measurements, r²SCAN's and HSE06's highest frequency was typically 2 or 3% off, more if soft. Our DFT code gives the force constants, or VASP the forces on displaced atoms, from which our own scripts take them. The scripts impose the crystal's symmetry and the acoustic sum rule, and find the modes."}, "notes": ["Our DFT code calculated the vibrations at Γ by perturbation theory in LDA, for the relaxed crystal."], "structure": {"origin_choice": 2, "cell": {"a": 9.959}, "sites": [["Y", "16c", 0, 0, 0], ["Ti", "16d", 0.5, 0.5, 0.5], ["O", "8a", 0.125, 0.125, 0.125], ["O", "48f", 0.4193, 0.125, 0.125]], "relaxed_in": "LDA", "starting_structure": "a measured one from the Crystallography Open Database"}, "values": {"lowest_optical_vibration_at_Γ_in_cm⁻¹": 45, "highest_vibration_at_Γ_without_the_longitudinal_shift_in_cm⁻¹": 792}, "notes_on_the_results": {"notes": ["Optical vibrations at Γ in cm⁻¹, each with the element that has the largest share of its kinetic energy: 45 (×3, 75% Y), 59 (×3, 79% Ti), 69 (×3, 74% Ti), 104 (×2, 93% Y), 139 (×3, 63% Y), 176 (×2, 80% O), 186 (×3, 67% O), 239 (×3, 70% O), 270 (×3, 100% O), 300 (×3, 100% O), 300 (57% O), 315 (×3, 100% O), 333 (×2, 100% O), 381 (×3, 59% Ti), 393 (89% Ti), 407 (60% Y), 447 (×3, 100% O), 459 (×3, 85% O), 487 (×2, 74% Ti), 506 (100% O), 543 (×3, 72% O), 562 (×3, 100% O), 579 (×3, 100% O), 596 (×3, 99% O), 792 (×3, 100% O). In a polar crystal these are the transverse frequencies.", "Each element's frequency in cm⁻¹, if one of its atoms moved in every primitive cell, all in step, with the other atoms held, as a root mean square over sites and directions: Y 191, Ti 295 and O 451. The root mean square of all the frequencies at Γ, with the three acoustic ones as zero, is 390 cm⁻¹."]}, "run_times": {"this_calculation": ["Our DFT code, LDA DFPT Γ-point phonons with their ground state (22 atoms, 4×4×4 k-mesh): 35 s on 16 vCPUs (AMD EPYC)."]}}